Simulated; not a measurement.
{"material": "Ir(001) on Pt₂Si(101) (ThH₂ structure)", "family": "metal films on silicides and a germanide", "design": {"metal": "Ir(001)", "substrate": "Pt2Si(101)"}, "interface": "Ir(001) on Pt₂Si(101) (ThH₂ structure)", "metal_structure": "fcc", "model": "A clean film on a clean face, at 0 K. It is strained to a common cell with at least six of its atoms to a layer, and never to a smaller one or a multiple of that, even where the two lattices match, so it usually meets the face at many different sites. The work of adhesion is the work to part them, or twice the metal's surface energy if that is less. The contact angle follows from it by the Young–Dupré equation.", "method": "r²SCAN+rVV10 with PAW at 450 eV, in the DFT code. The learned potential PET-MAD searched for the face's reconstruction and the film's placing, and DFT relaxed the lowest that it found, with the ceramic's lower half held and the film's outer layers rigid. There is no dipole correction. Each material's crystal and surface energy, and an insulator's band edges, were calculated once beforehand, and aren't among this design's timed runs.", "check_against_measurements": {"summary": "No measurement of wetting was found for these crystals, so the values are unchecked. On insulating oxides and halides, the same method's changes were 0.73 J/m² off, against 0.84 for predicting none.", "properties": {}}, "work_of_adhesion_J_per_m2": 3.72, "work_to_part_J_per_m2": 3.72, "work_to_part_before_sides_relax_J_per_m2": 4.38, "work_to_part_by_PET_MAD_J_per_m2": 2.94, "given_back_as_sides_relax_J_per_m2": {"film": 0.21, "ceramic": 0.45}, "contact_angle_degrees": 87, "metal_surface_energy_J_per_m2": 3.55, "ceramic_surface_energy_mean_of_both_faces_J_per_m2": 1.71, "first_layer_above_highest_ceramic_atom_angstrom": 1.61, "first_layer_to_nearest_ceramic_atom": {"Ir–Pt": {"least_angstrom": 2.51, "mean_angstrom": 2.68, "film_atoms": 15, "film_atoms_near_the_least": 14, "near_means_within_angstrom": 0.35}, "Ir–Si": {"least_angstrom": 2.37, "mean_angstrom": 2.7, "film_atoms": 15, "film_atoms_near_the_least": 12, "near_means_within_angstrom": 0.35}}, "in_the_top_angstrom_of_a_cell_of_the_bare_face": "1 Pt and 1 Si", "area_angstrom2": 112.0, "film_principal_strains": [0.0291, -0.0126], "angle_as_laid_between_film_shortest_in_plane_bond_and_face_shortest_repeat_degrees": 31.1, "k_mesh": [3, 2, 1], "crystals": ["Pt₂Si is indexed in I4/mmm, with a = 3.935 Å, c = 5.933 Å, as DFT relaxed it. It started from the Crystallography Open Database's entry 1539010, which PET-MAD relaxed first."], "structure_relaxed_by_PET_MAD": {"cell_angstrom": [[-4.327, 6.887, 0.0], [-11.94, -6.887, 0.0], [0.0, 0.0, 26.7]], "elements": ["Pt", "Pt", "Pt", "Pt", "Pt", "Pt", "Pt", "Pt", "Si", "Si", "Si", "Si", "Si", "Si", "Si", "Si", "Pt", "Pt", "Pt", "Pt", "Pt", "Pt", "Pt", "Pt", "Pt", "Pt", "Pt", "Pt", "Pt", "Pt", "Pt", "Pt", "Si", "Si", "Si", "Si", "Si", "Si", "Si", "Si", "Pt", "Pt", "Pt", "Pt", "Pt", "Pt", "Pt", "Pt", "Pt", "Pt", "Pt", "Pt", "Pt", "Pt", "Pt", "Pt", "Si", "Si", "Si", "Si", "Si", "Si", "Si", "Si", "Pt", "Pt", "Pt", "Pt", "Pt", "Pt", "Pt", "Pt", "Ir", "Ir", "Ir", "Ir", "Ir", "Ir", "Ir", "Ir", "Ir", "Ir", "Ir", "Ir", "Ir", "Ir", "Ir", "Ir", "Ir", "Ir", "Ir", "Ir", "Ir", "Ir", "Ir", "Ir", "Ir", "Ir", "Ir", "Ir", "Ir", "Ir", "Ir", "Ir", "Ir", "Ir", "Ir", "Ir", "Ir", "Ir", "Ir", "Ir", "Ir", "Ir", "Ir", "Ir", "Ir", "Ir", "Ir", "Ir", "Ir", "Ir", "Ir", "Ir", "Ir", "Ir", "Ir", "Ir", "Ir", "Ir", "Ir", "Ir"], "positions_angstrom": [[-6.636, -0.83, 5.5], [-10.703, -0.83, 5.5], [-12.606, -4.274, 5.5], [-4.732, 2.613, 5.5], [-8.799, 2.613, 5.5], [-8.539, -4.274, 5.5], [-14.77, -0.83, 5.5], [-2.569, -0.83, 5.5], [-8.638, -1.97, 6.004], [-12.706, -1.97, 6.004], [-2.668, 1.473, 6.004], [-6.735, 1.473, 6.004], [-10.802, 1.473, 6.004], [-10.542, -5.414, 6.004], [-4.832, 4.917, 6.004], [-4.572, -1.97, 6.004], [-6.538, -3.131, 6.941], [-10.605, -3.131, 6.941], [-0.567, 0.312, 6.941], [-4.634, 0.312, 6.941], [-8.701, 0.312, 6.941], [-12.768, 0.312, 6.941], [-2.731, 3.756, 6.941], [-6.798, 3.756, 6.941], [-8.571, -2.007, 8.523], [-12.638, -2.007, 8.523], [-2.601, 1.436, 8.523], [-6.668, 1.436, 8.523], [-10.735, 1.436, 8.523], [-10.474, -5.451, 8.523], [-4.764, 4.88, 8.523], [-4.504, -2.007, 8.523], [-6.491, -3.156, 9.353], [-10.558, -3.156, 9.353], [-0.521, 0.288, 9.353], [-4.588, 0.288, 9.353], [-8.655, 0.288, 9.353], [-12.722, 0.288, 9.353], [-2.685, 3.732, 9.353], [-6.752, 3.732, 9.353], [-6.595, -0.833, 10.203], [-10.645, -0.844, 10.158], [-12.56, -4.289, 10.184], [-4.638, 2.575, 10.169], [-8.758, 2.615, 10.211], [-8.537, -4.313, 10.148], [-14.713, -0.868, 10.188], [-2.5, -0.883, 10.18], [-6.608, -3.16, 11.701], [-10.568, -3.134, 11.748], [-0.498, 0.279, 11.732], [-4.501, 0.231, 11.736], [-8.646, 0.352, 11.784], [-12.698, 0.268, 11.74], [-2.607, 3.733, 11.795], [-6.638, 3.646, 11.739], [-6.418, -1.116, 13.8], [-10.576, -0.816, 12.676], [-12.486, -4.262, 12.842], [-4.556, 2.551, 12.715], [-8.619, 2.365, 13.504], [-8.514, -4.317, 12.719], [-14.601, -0.89, 12.816], [-2.475, -0.936, 12.814], [-8.612, -2.052, 13.338], [-12.515, -1.936, 13.468], [-2.488, 1.408, 13.328], [-6.496, 1.298, 13.218], [-10.852, 1.462, 13.357], [-10.485, -5.482, 13.251], [-4.676, 4.901, 13.308], [-4.498, -2.235, 12.96], [-14.854, 4.571, 15.432], [-12.491, 5.966, 15.616], [-10.074, 7.274, 15.578], [-7.814, 8.671, 15.621], [-17.305, 3.05, 15.337], [-13.416, 2.241, 15.406], [-11.062, 3.644, 15.345], [-8.666, 5.007, 15.532], [-6.278, 6.307, 15.234], [-15.843, 0.852, 15.555], [-16.279, 6.838, 15.458], [-13.901, 8.201, 15.597], [-11.563, 9.578, 15.491], [-9.19, 10.869, 15.641], [-18.788, 5.454, 15.334], [-16.829, 4.962, 17.28], [-14.458, 6.348, 17.4], [-12.025, 7.761, 17.426], [-9.665, 9.108, 17.462], [-7.237, 10.502, 17.385], [-15.37, 2.705, 17.329], [-12.986, 4.048, 17.347], [-10.587, 5.417, 17.388], [-8.184, 6.804, 17.383], [-5.815, 8.185, 17.336], [-13.911, 0.38, 17.317], [-11.562, 1.774, 17.36], [-9.17, 3.168, 17.374], [-6.766, 4.541, 17.35], [-4.363, 5.902, 17.345], [-14.898, 4.523, 19.282], [-12.51, 5.9, 19.282], [-10.122, 7.278, 19.282], [-7.734, 8.655, 19.282], [-17.286, 3.145, 19.282], [-13.456, 2.227, 19.282], [-11.068, 3.604, 19.282], [-8.68, 4.982, 19.282], [-6.292, 6.359, 19.282], [-15.844, 0.85, 19.282], [-16.341, 6.819, 19.282], [-13.953, 8.196, 19.282], [-11.565, 9.574, 19.282], [-9.177, 10.951, 19.282], [-18.729, 5.441, 19.282], [-16.814, 4.982, 21.2], [-14.426, 6.359, 21.2], [-12.037, 7.737, 21.2], [-9.649, 9.114, 21.2], [-7.261, 10.492, 21.2], [-15.371, 2.686, 21.2], [-12.983, 4.064, 21.2], [-10.595, 5.441, 21.2], [-8.207, 6.818, 21.2], [-5.819, 8.196, 21.2], [-13.929, 0.39, 21.2], [-11.54, 1.768, 21.2], [-9.152, 3.145, 21.2], [-6.764, 4.523, 21.2], [-4.376, 5.9, 21.2]]}, "structure_relaxed_by_DFT": {"cell_angstrom": [[-4.327, 6.887, 0.0], [-11.94, -6.887, 0.0], [0.0, 0.0, 26.7]], "elements": ["Pt", "Pt", "Pt", "Pt", "Pt", "Pt", "Pt", "Pt", "Si", "Si", "Si", "Si", "Si", "Si", "Si", "Si", "Pt", "Pt", "Pt", "Pt", "Pt", "Pt", "Pt", "Pt", "Pt", "Pt", "Pt", "Pt", "Pt", "Pt", "Pt", "Pt", "Si", "Si", "Si", "Si", "Si", "Si", "Si", "Si", "Pt", "Pt", "Pt", "Pt", "Pt", "Pt", "Pt", "Pt", "Pt", "Pt", "Pt", "Pt", "Pt", "Pt", "Pt", "Pt", "Si", "Si", "Si", "Si", "Si", "Si", "Si", "Si", "Pt", "Pt", "Pt", "Pt", "Pt", "Pt", "Pt", "Pt", "Ir", "Ir", "Ir", "Ir", "Ir", "Ir", "Ir", "Ir", "Ir", "Ir", "Ir", "Ir", "Ir", "Ir", "Ir", "Ir", "Ir", "Ir", "Ir", "Ir", "Ir", "Ir", "Ir", "Ir", "Ir", "Ir", "Ir", "Ir", "Ir", "Ir", "Ir", "Ir", "Ir", "Ir", "Ir", "Ir", "Ir", "Ir", "Ir", "Ir", "Ir", "Ir", "Ir", "Ir", "Ir", "Ir", "Ir", "Ir", "Ir", "Ir", "Ir", "Ir", "Ir", "Ir", "Ir", "Ir", "Ir", "Ir", "Ir", "Ir"], "positions_angstrom": [[-6.636, -0.83, 5.5], [-10.703, -0.83, 5.5], [-12.606, -4.274, 5.5], [-4.732, 2.613, 5.5], [-8.799, 2.613, 5.5], [-8.539, -4.274, 5.5], [-14.77, -0.83, 5.5], [-2.569, -0.83, 5.5], [-8.638, -1.97, 6.004], [-12.706, -1.97, 6.004], [-2.668, 1.473, 6.004], [-6.735, 1.473, 6.004], [-10.802, 1.473, 6.004], [-10.542, -5.414, 6.004], [-4.832, 4.917, 6.004], [-4.572, -1.97, 6.004], [-6.538, -3.131, 6.941], [-10.605, -3.131, 6.941], [-0.567, 0.312, 6.941], [-4.634, 0.312, 6.941], [-8.701, 0.312, 6.941], [-12.768, 0.312, 6.941], [-2.731, 3.756, 6.941], [-6.798, 3.756, 6.941], [-8.571, -2.007, 8.523], [-12.638, -2.007, 8.523], [-2.601, 1.436, 8.523], [-6.668, 1.436, 8.523], [-10.735, 1.436, 8.523], [-10.474, -5.451, 8.523], [-4.764, 4.88, 8.523], [-4.504, -2.007, 8.523], [-6.491, -3.156, 9.353], [-10.558, -3.156, 9.353], [-0.521, 0.288, 9.353], [-4.588, 0.288, 9.353], [-8.655, 0.288, 9.353], [-12.722, 0.288, 9.353], [-2.685, 3.732, 9.353], [-6.752, 3.732, 9.353], [-6.587, -0.822, 10.216], [-10.645, -0.849, 10.148], [-12.572, -4.282, 10.18], [-4.636, 2.574, 10.135], [-8.748, 2.616, 10.218], [-8.545, -4.321, 10.148], [-14.707, -0.889, 10.181], [-2.486, -0.885, 10.164], [-6.643, -3.18, 11.683], [-10.567, -3.136, 11.739], [-0.472, 0.278, 11.69], [-4.438, 0.285, 11.713], [-8.671, 0.346, 11.778], [-12.688, 0.255, 11.729], [-2.684, 3.669, 11.815], [-6.567, 3.638, 11.716], [-6.365, -1.208, 13.814], [-10.581, -0.822, 12.698], [-12.477, -4.259, 12.76], [-4.503, 2.559, 13.396], [-8.579, 2.338, 13.416], [-8.531, -4.333, 12.751], [-14.583, -0.924, 12.734], [-2.503, -0.966, 12.747], [-8.601, -2.055, 13.303], [-12.533, -1.966, 13.443], [-2.385, 1.347, 13.319], [-6.451, 1.272, 13.124], [-10.844, 1.473, 13.331], [-10.489, -5.51, 13.217], [-4.68, 4.987, 13.291], [-4.494, -2.27, 12.822], [-14.879, 4.525, 15.397], [-12.521, 5.924, 15.571], [-10.124, 7.231, 15.516], [-7.846, 8.619, 15.545], [-17.326, 3.034, 15.326], [-13.437, 2.202, 15.355], [-11.105, 3.592, 15.307], [-8.695, 4.954, 15.451], [-6.319, 6.256, 15.223], [-15.892, 0.793, 15.478], [-16.305, 6.795, 15.412], [-13.916, 8.145, 15.542], [-11.616, 9.525, 15.425], [-9.236, 10.815, 15.553], [-18.8, 5.399, 15.318], [-16.85, 4.925, 17.225], [-14.49, 6.305, 17.323], [-12.037, 7.726, 17.35], [-9.685, 9.066, 17.388], [-7.272, 10.451, 17.31], [-15.405, 2.647, 17.253], [-13.012, 3.999, 17.284], [-10.612, 5.378, 17.32], [-8.218, 6.752, 17.31], [-5.83, 8.129, 17.271], [-13.949, 0.337, 17.24], [-11.59, 1.735, 17.288], [-9.187, 3.122, 17.303], [-6.789, 4.492, 17.284], [-4.388, 5.863, 17.282], [-14.924, 4.476, 19.209], [-12.536, 5.854, 19.209], [-10.148, 7.231, 19.209], [-7.76, 8.609, 19.209], [-17.312, 3.099, 19.209], [-13.482, 2.181, 19.209], [-11.094, 3.558, 19.209], [-8.706, 4.936, 19.209], [-6.318, 6.313, 19.209], [-15.87, 0.803, 19.209], [-16.367, 6.772, 19.209], [-13.979, 8.15, 19.209], [-11.591, 9.527, 19.209], [-9.203, 10.905, 19.209], [-18.755, 5.395, 19.209], [-16.84, 4.936, 21.126], [-14.452, 6.313, 21.126], [-12.064, 7.69, 21.126], [-9.675, 9.068, 21.126], [-7.287, 10.446, 21.126], [-15.397, 2.64, 21.126], [-13.009, 4.017, 21.126], [-10.621, 5.395, 21.126], [-8.233, 6.772, 21.126], [-5.845, 8.15, 21.126], [-13.955, 0.344, 21.126], [-11.567, 1.722, 21.126], [-9.178, 3.099, 21.126], [-6.79, 4.476, 21.126], [-4.402, 5.854, 21.126]]}, "notes_on_the_results": {"warnings": ["The ceramic's top, from which the height is taken, is at its highest Si, and 0.61 Å above the bare face's. Of the atoms in its outer 1 Å, 3 of 8 Si have risen by 0.70 to 1.12 Å, 4 of 8 Pt have risen by 0.10 to 0.24 Å and 1 of 8 Pt has sunk by 0.38 Å. The rest have kept their heights within 0.1 Å.", "The ceramic itself would cleave for less than the work of adhesion, at 3.42 J/m²."]}, "run_times": ["search of a film's placings with PET-MAD (132 atoms): 147 s on 16 vCPUs (AMD EPYC).", "r²SCAN+rVV10 relaxation of a slab, 5 runs (60 to 132 atoms): 31 to 1,339 s each on 16 vCPUs (AMD EPYC, Intel Xeon)."]}